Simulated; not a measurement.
{"formula": "Bi2Ru2O7", "space_group": "Fd-3m", "property": "altermagnetism and spin splitting", "method": {"name": "r²SCAN", "program": "The DFT code and BoltzTraP2 26.3.1", "known_error": "Its classing of a given order agreed with a second analysis for all 137 antiferromagnets in our tests, and r²SCAN overstated the largest splitting by 40% in the one metal that we set against photoemission (Yang et al., arXiv:2405.12575)."}, "notes": ["These values belong to the calculated collinear order, which may well not be the real one, and another order would have others.", "A mean splitting is over a k-mesh with points where symmetry allows no splitting, which in our tests made it typically 5% too low, and can hide most of a small one.", "The search can miss an order that alternates from cell to cell, which would be no altermagnet. In our tests on 166 altermagnets that such a search had put below all other sorts of order, a missed one cut that lead by over 25% in a quarter of them, and lay below the altermagnet in two.", "The remaining notes are on the crystal's structure and ground state.", "Without a U, r²SCAN can turn an insulating oxide or halide with moments into a metal.", "The magnetic orders were compared without spin–orbit coupling, which is strong on Ru, and can change which is lowest.", "r²SCAN can give a metal moments that are too large, or that the real one lacks, and can choose the wrong order."], "caution": "The crystal's structure or ground state is in some doubt; see the notes after the results.", "structure": {"origin_choice": 2, "cell": {"a": 10.333}, "sites": [["Bi", "16c", 0, 0, 0], ["Ru", "16d", 0.5, 0.5, 0.5], ["O", "8a", 0.125, 0.125, 0.125], ["O", "48f", 0.4221, 0.125, 0.125]], "relaxed_in": "r²SCAN", "starting_structure": "a calculated one from the Materials Project"}, "values": {"is_altermagnet": true, "largest_spin_moment_within_a_sphere_μB": 0.97, "wave_type": "d", "mean_splitting_in_the_top_1_eV_of_filled_states_eV": 0.148, "mean_splitting_in_the_bottom_1_eV_of_empty_states_eV": 0.18, "largest_splitting_in_those_filled_states_eV": 0.785, "largest_spin_polarisation_of_a_current_percent": 32, "is_clearly_below_other_sorts_of_order": null, "best_other_order_less_best_altermagnet_meV_per_magnetic_atom": 8.7}, "ground_state": {"method": "r²SCAN", "program": "dft", "energy_above_hull_meV_per_atom": 8, "magnetic_order": "antiferromagnetic"}, "notes_on_the_results": {"notes": ["In the calculated order, spins are opposed in 2/3 of the Ru–Ru pairs at 3.65 Å. The real crystal's pattern can be another.", "It is an altermagnet, of d-wave type. No translation or inversion takes one spin's atoms to the other's, but a fourfold screw rotation does. So the two spins' bands are split, with a sign that changes across two surfaces through Γ. Of the orders that were searched, the best that isn't an altermagnet lies 8.7 meV per Ru higher.", "The splittings leave out spin–orbit coupling, and are between each band and the same band of the other spin at its k-point. The largest splitting found in the top 1 eV of the filled states is 0.79 eV, between −1.27 and −0.48 eV from the Fermi level, at L. Bands are paired in order of energy, which understates a splitting where they cross. By BoltzTraP2, at 300 K and with one relaxation time for both spins, a current is polarised by up to 32%, one way along [0 1 1] and the other way along [0 1 −1].", "The remaining notes are on the crystal's structure and ground state.", "Two compounds that might be among its lowest competing phases, Bi₁₅Ru₁₆O₅₅ (from the Materials Project, space group Cm, with 172 atoms in its primitive cell) and Bi₁₆Ru₁₆O₅₅ (from the Materials Project, space group R-3m, with 174 atoms in its primitive cell), went uncalculated, so the energy above the hull may be too low.", "In its magnetic order, a distortion shifts atoms by up to 0.01 Å, which is averaged out in the structure that is given."]}, "run_times": {"this_property": ["BoltzTraP2, band interpolation and Boltzmann transport for one spin (22 atoms, 8 bands, 125 irreducible k-points): 3 s on 16 vCPUs (AMD EPYC)."]}}